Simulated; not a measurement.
{"formula": "Rb2HgZrCl6", "space_group": "R-3", "property": "Bader charges", "method": {"name": "r²SCAN+rVV10, with Bader's analysis of the density", "program": "our DFT code", "known_error": "In our tests on over 100 crystals, our DFT code's and VASP's mean charges of an element differed by 0.01 e in the median, and by about 0.3 e at most, in perchlorates, where our DFT code's match a calculation with all the electrons."}, "notes": ["A Bader charge is not an oxidation state: in a salt it's usually smaller, and in an alloy it also counts how the atoms share the space.", "Our own script averages the atoms' charges, and gives any maximum of the density on a bond between two like atoms of a non-metal or metalloid to those atoms.", "The values leave out spin–orbit coupling.", "The remaining notes are on the crystal's structure and ground state.", "The gap of a halide in r²SCAN+rVV10 is typically 25 to 35% too narrow, by our tests."], "caution": "The crystal's structure or ground state is in some doubt; see the notes after the results.", "values": {"mean_charges_e": {"Rb": 0.89, "Hg": 0.02, "Zr": 2.45, "Cl": -0.71}, "mean_basin_volumes_Å3": {"Rb": 29.7, "Hg": 40.1, "Zr": 11.6, "Cl": 32.9}}, "structure": {"cell": {"a": 8.32, "c": 16.011}, "sites": [["Rb", "6c", 0, 0, 0.2348], ["Hg", "3a", 0, 0, 0], ["Zr", "3b", 0, 0, 0.5], ["Cl", "18f", 0.0192, 0.2525, 0.5887]], "relaxed_in": "r²SCAN+rVV10", "starting_structure": "a calculated one from the Alexandria database"}, "ground_state": {"method": "r²SCAN+rVV10", "program": "our DFT code", "energy_above_hull_meV_per_atom": 103, "magnetic_order": "none"}, "notes_on_the_results": {"notes": ["The basins leave out 4% of the cell, where the density is under 0.001 electrons per bohr³.", "The remaining notes are on the crystal's structure and ground state.", "The crystal's relaxation moved far from the starting structure.", "The crystal's relaxation began in space group R3 with 10 atoms in the primitive cell, and ended within 0.03 Å of the higher symmetry of space group R-3."]}, "run_times": {"this_property": ["Our DFT code, r²SCAN+rVV10 single point with Bader charges (10 atoms, 162 k-points): 48 s on 4 vCPUs (Intel Xeon)."]}}